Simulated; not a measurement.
{"film": "amorphous InGaZnO₄", "defect": "one added O", "series": "Added O atoms in amorphous InGaZnO₄, from site to site", "method": "Plane-wave PAW DFT in our DFT code, at the one k-point (¼, ¼, ¼) and at the film's own fixed lattice. r²SCAN found the structures, with the middle of a smooth cutoff at 330 eV in the searches and then at 540 eV. HSE06, DD-PBE0 and HISS are single points at those structures, at 510 eV. DD-PBE0 has 1/ε∞ = 0.276 of exact exchange, by the film's calculated ε∞, and HISS is a double range-separated hybrid. An even number of electrons was relaxed without spin, and then tested for a lower magnetic state in r²SCAN, but in the hybrids only at a peroxide's saddles with a narrow gap. \"HSE06, relaxed\" is no single point, but has each structure converged again in HSE06. At each charge DFT relaxed starting structures about the site. Where a first round of those gave a form of the wanted sort, with an even number of electrons, a learned potential proposed more. The lowest form of that sort was taken, which needn't be the lowest in the cell. Where hops were searched, it then settled, step by step, into any lower minimum that it reaches with its charge kept, either over less than 0.2 eV or, if that minimum is no hop away, by a way no higher than its lowest hop. The film wasn't annealed about it. At −2 the added O is an oxide ion like the rest, and is taken to be the one that is left over when all O are matched to the perfect film's sites by the least movement. At 0 two O are bonded, as a peroxide. The first starts lay within about 3.5 Å of the chosen O, and were followed wherever they relaxed to. The charge −1, which has one hole within 4.2 Å of the added O, was searched from their forms. A single hole counts as trapped if two atoms have at least 0.45 of its spin in r²SCAN, by Hirshfeld's moments. r²SCAN tends to spread a hole, and to distort the film too little about it. It may find none where a hybrid would, and the hybrids' single points may bind one too weakly. That, or a missed form, would make the correlation energy U too low. So a hole was also relaxed in HSE06 directly, with the metals pushed back from one O near the defect, and the spin set there. It began from r²SCAN's lowest minimum, or from the form with no hole, and r²SCAN's starts may include its result. In \"HSE06, relaxed\", levels and comparisons between sites take the lower of the two forms, unless that hole went over 4.2 Å away. Where it's over 0.1 eV the lower, those comparisons leave out the other methods' values that involve this charge, as a film's means always do. They leave out those values in every method where HSE06's hole didn't stay at the defect, and r²SCAN's lies over 0.2 eV above one that spread or went elsewhere. A formation energy has the Fermi level at the same method's conduction edge, counts O from ½O₂ at rest, and has Kumagai and Oba's correction for a charge's images. A level (q/q′) is the Fermi level at which those charges' lowest forms tie. Unless they say otherwise, levels are counted from the same method's conduction edge in the perfect cell, with its atoms at rest, so a positive one is in the band. The valence edge is that cell's highest filled level, and a level under it means that the holes would rather be in the band. Two charges' forms may lie at different places, and what is calculated from both then includes the energy of that move. The edges are from a 2×2×2 mesh through Γ. Electrons that spread over more than a quarter of the atoms are the band's, and give no value. Atoms' charges and spins, lengths and harmonic wavenumbers are r²SCAN's, the last with all but the defect's own atoms held. A free energy adds the ideal gases, those atoms' modes and an O₂'s spin states, less the chosen O's three modes for each O of the film that those atoms include or replace, and no other change in the film's vibrations or edges. To see whether the glass itself had relaxed, each of r²SCAN's forms was undone and relaxed, which can miss a gain. A form one hop away wasn't, and may include one. It's the end of a hop that was recorded, and others may end lower. In, Ga and Zn count as bonded to O, F or N within 2.65, 2.35 and 2.5 Å, and to Cl within 0.35 more. Two anions are bonded within 2.1 Å, or 2.3 with Cl. A metal's count of O leaves out an added O₂. Its bond to O is broken or made if it passes that length by 0.15 Å on both sides. Coordinates are in Å from the middle of the defect's anions, or from the O that has most of a lone hole, as are a form's distances to the chosen site and to other forms. The film's change leaves out any atom that is added or taken out, with its bonds.", "film's_making": "The film is modelled by 8 cubic, periodic and stoichiometric cells of 168 atoms, with no surface and no hydrogen of their own. A learned potential cooled each from a melt, at 10 K/ps from 1,900 to 700 K, at no pressure. r²SCAN relaxed the cells to zero pressure, though a cube keeps a shear stress of about 1 GPa, and aged them: it put a vacancy (neutral, and +2) or a proton at each O, or a hydride beside each metal atom, relaxed, undid that and relaxed again, and kept any form that was over 0.04 eV lower with no O–O or metal–metal bond. A wider search can still find lower ones. A sputtered or ALD film isn't made so, and its structure may differ.", "known_errors": "At 30 sites of ten such defects in three compositions, r²SCAN's search was repeated with up to twice the starts and other random shakes. Of their 55 forms, 51 kept their energy within 0.05 eV. The other four differed by 0.3 to 0.5 eV (20 to 35% of r²SCAN's mean gap), two each way, so a search can miss a lower form. In cells four times as large, relaxed again in r²SCAN at the lower cutoff and with no new search, 55 formation energies moved by 0.13 eV, and 39 levels by 0.12 (root mean squares; both about 9% of that gap). Those of charged added O, of two holes and of two trapped electrons moved by up to 0.5. At the same structures, 16 r²SCAN levels differed in VASP by 0.04 eV, and 47 formation energies by 0.08 (root mean squares; 3 and 6% of that gap). From each method's conduction edge, 27 two-electron levels of added O, and of N, F or Cl in an O's place, lay on average 0.60 eV higher in r²SCAN than in the RPA with G₀W₀'s edge, and 0.42 higher in HSE06 (20 and 14% of G₀W₀'s gap). DD-PBE0's and HISS's differed from the RPA's by 2 and 4% of it (root mean squares).", "lab_check": "No energy or level of this defect in an amorphous film was compared with a measurement, so those and their trends with composition are unchecked. We found no sound measured energy of a peroxide of In, Ga or Zn. In crystals, the enthalpies of making Li₂O₂, SrO₂ and BaO₂ from their metals' oxides and O₂ were compared with measured ones, at 298 K and with r²SCAN's harmonic modes. HSE06's were too high by 0.29 eV for each added O (a root mean square; 49% of their size), which misses our bar of 0.2 eV, DD-PBE0's by 49%, HISS's by 41% and r²SCAN's by 27%. HSE06's changes between metals were off by 17% of the measured changes, within our bar of 50%. HSE06's gap of amorphous InGaZnO₄ is 21% under measured ones, and DD-PBE0's and HISS's are 8 to 9% over.", "cell": {"atoms": "In24 Ga24 Zn24 O96", "side_Å": 12.93, "film's_density_g/cm³": 5.84}, "site": "cell 2, site 148, an O that was chosen at random, apart from its cell's others", "cell's_gap_eV": {"r²SCAN": 1.43, "HSE06": 2.58, "DD-PBE0": 3.53, "HISS": 3.49, "HSE06, relaxed": 2.64}, "calculated_static_permittivity_in_the_correction": 13.1, "charges": [{"charge": "0", "starting_structures": "45", "it_is": "a peroxide ion", "bonds": ["O–O at 1.539 Å"], "its_anions": [{"atom": "O", "its_metals_(and_how_many_O_each_has)": "Ga at 2.04 Å (6 O), Zn at 2.16 Å (6 O), In at 2.27 Å (6 O)", "Bader_charge_e": -0.75}, {"atom": "O", "its_metals_(and_how_many_O_each_has)": "Ga at 2.06 Å (5 O), Ga at 2.15 Å (6 O), In at 2.42 Å (6 O)", "Bader_charge_e": -0.74}], "from_the_chosen_site_Å": 3.73, "film's_change": {"furthest_move": "Ga by 0.25 Å"}, "atoms_within_3.5_Å_xyz": "O 0.46 -0.50 0.36; O -0.46 0.50 -0.36; Ga 1.58 0.49 -1.03; In 0.39 1.26 1.77; Ga -0.97 -0.27 -2.20; O 0.82 -0.79 -2.22; Zn 0.38 -2.39 -0.69; O 2.08 1.66 0.54; O -1.47 -1.95 -1.36; O -0.75 -0.16 2.94; Zn -1.03 -1.90 2.28; O 1.50 2.02 -2.08; O -1.33 2.37 1.86; O -2.95 -1.11 0.99; O -0.44 -3.24 0.92; O -1.45 1.42 -2.73", "its_own_atoms'_wavenumbers_cm⁻¹": [806, 445, 405, 343, 264, 168], "formation_energy_eV": {"r²SCAN": 0.57, "HSE06": 0.81, "DD-PBE0": 0.81, "HISS": 0.84, "HSE06, relaxed": 0.8}, "to_add_for_a_free_energy_eV": {"against": "0.2 bar of O₂"}}, {"charge": "−1", "starting_structures": "15, of which 6 spread the hole over many atoms and 8 trapped their charge on other atoms", "its_anions": [{"atom": "O", "its_metals_(and_how_many_O_each_has)": "Ga at 1.99 Å (5 O), Ga at 2.03 Å (6 O), In at 2.31 Å (6 O)", "Bader_charge_e": -1.09, "spin": 0.44}], "atoms_with_at_least_0.1_of_the_hole's_spin": [{"atom": "O", "its_metals_(and_how_many_O_each_has)": "Ga at 1.99 Å (6 O), Zn at 2.06 Å (6 O), In at 2.18 Å (6 O)", "Bader_charge_e": -1.03, "spin": 0.49, "is_the_defect's_own_atom": false}, {"atom": "O", "its_metals_(and_how_many_O_each_has)": "Ga at 1.99 Å (5 O), Ga at 2.03 Å (6 O), In at 2.31 Å (6 O)", "Bader_charge_e": -1.09, "spin": 0.44, "from_the_first_Å": 2.29, "is_the_defect's_own_atom": true}], "from_the_chosen_site_Å": 4.68, "film's_change": {"furthest_move": "O by 0.60 Å", "move_over_0.5_Å": "1 O"}, "atoms_within_3.5_Å_xyz": "O 0.00 0.00 0.00; Ga -0.56 -1.00 -1.62; Ga 1.95 -0.32 -0.46; O 1.39 -1.49 1.05; In 0.78 0.30 2.15; O 1.22 -1.62 -1.69; O -1.01 0.65 -2.38; Ga 0.31 1.88 -1.91; Zn -1.68 2.01 0.73; O 2.01 1.17 -1.64; O 2.57 0.94 1.04; O -0.87 1.53 2.37; O -1.03 -2.71 -0.79; O -0.68 2.87 -0.72; O -3.04 0.90 -0.14; Zn 0.87 -3.09 -0.12", "formation_energy_eV": {"r²SCAN": 0.03, "HSE06": 0.28, "DD-PBE0": -0.11, "HISS": 0.01, "HSE06, relaxed": 0.25}, "of_which_the_images'_correction_in_r²SCAN_eV": 0.1, "the_hole_as_it_relaxed_in_HSE06_directly,_with_that_method's_lengths_and_spins": {"its_anions": [{"atom": "O", "its_metals_(and_how_many_O_each_has)": "Ga at 1.98 Å (5 O), Ga at 2.01 Å (6 O), In at 2.28 Å (6 O)", "spin": 0.43}], "atoms_with_at_least_0.1_of_the_hole's_spin": [{"atom": "O", "its_metals_(and_how_many_O_each_has)": "Ga at 1.99 Å (6 O), Zn at 2.06 Å (6 O), In at 2.19 Å (6 O)", "spin": 0.53, "is_the_defect's_own_atom": false}, {"atom": "O", "its_metals_(and_how_many_O_each_has)": "Ga at 1.98 Å (5 O), Ga at 2.01 Å (6 O), In at 2.28 Å (6 O)", "spin": 0.43, "from_the_first_Å": 2.25, "is_the_defect's_own_atom": true}], "from_the_chosen_site_Å": 4.62, "from_the_other_charges'_forms_Å": {"0": 1.0, "−2": 7.7}, "film's_change": {"furthest_move": "O by 0.61 Å", "move_over_0.5_Å": "1 O"}, "formation_energy_eV": {"HSE06, relaxed": 0.25}}}, {"charge": "−2", "starting_structures": "39", "it_is": "an oxide ion", "its_anions": [{"atom": "O", "its_metals_(and_how_many_O_each_has)": "Ga at 1.86 Å (4 O), Ga at 1.95 Å (5 O), Zn at 2.00 Å (4 O)", "Bader_charge_e": -1.32}], "from_the_chosen_site_Å": 6.48, "film's_change": {"furthest_move": "O by 1.17 Å", "move_over_0.5_Å": "6 O, 3 Zn, 2 In and 1 Ga", "bonds_broken": "1 In–O, 2 Ga–O and 3 Zn–O", "bonds_made": "2 In–O, 3 Ga–O and 4 Zn–O"}, "atoms_within_3.5_Å_xyz": "O 0.00 0.00 0.00; Ga 0.86 0.17 -1.63; Ga -1.51 1.17 -0.39; Zn 0.01 -1.89 0.66; O -0.91 0.68 -2.26; O -1.50 1.66 1.40; O -0.03 -1.00 2.58; In 0.23 1.14 2.53; O 1.70 2.05 1.34; O 1.70 -1.47 -1.98; O 2.41 1.18 -1.35; O 1.97 -2.24 1.00; O -1.26 -2.90 -0.42; O -3.16 0.28 -0.57", "its_own_atoms'_wavenumbers_cm⁻¹": [598, 504, 315], "formation_energy_eV": {"r²SCAN": -1.09, "HSE06": -1.17, "DD-PBE0": -1.97, "HISS": -1.92, "HSE06, relaxed": -1.24}, "of_which_the_images'_correction_in_r²SCAN_eV": 0.38, "to_add_for_a_free_energy_eV": {"against": "0.2 bar of O₂"}}], "between_the_charges'_forms_in_r²SCAN_Å": {"0 and −1": 1.0, "0 and −2": 7.6, "−1 and −2": 7.7}, "levels_from_the_conduction_edge_eV": {"(0/−2)": {"r²SCAN": -0.83, "HSE06": -0.99, "DD-PBE0": -1.39, "HISS": -1.38, "HSE06, relaxed": -1.02}, "(0/−1)": {"r²SCAN": -0.54, "HSE06": -0.53, "DD-PBE0": -0.92, "HISS": -0.83, "HSE06, relaxed": -0.55}, "(−1/−2)": {"r²SCAN": -1.12, "HSE06": -1.46, "DD-PBE0": -1.86, "HISS": -1.93, "HSE06, relaxed": -1.49}}, "those_levels_over_the_valence_edge_eV": {"(0/−2)": {"r²SCAN": 0.6, "HSE06": 1.59, "DD-PBE0": 2.14, "HISS": 2.11, "HSE06, relaxed": 1.62}, "(0/−1)": {"r²SCAN": 0.89, "HSE06": 2.05, "DD-PBE0": 2.61, "HISS": 2.66, "HSE06, relaxed": 2.09}, "(−1/−2)": {"r²SCAN": 0.32, "HSE06": 1.12, "DD-PBE0": 1.67, "HISS": 1.56, "HSE06, relaxed": 1.15}}, "correlation_energy_U,_the_second_electron's_level_less_the_first's_eV": {"r²SCAN": -0.57, "HSE06": -0.93, "DD-PBE0": -0.94, "HISS": -1.1, "HSE06, relaxed": -0.93}, "stablest_of_these_charges_at_the_conduction_edge,_before_any_hop": {"r²SCAN": "−2", "HSE06": "−2", "DD-PBE0": "−2", "HISS": "−2", "HSE06, relaxed": "−2"}, "those_methods_agree_on_it": true, "notes": ["At charge −2, this is the form into which it settled while its hops were searched, 0.47 eV under the first search's lowest in r²SCAN.", "At charge −2, the film doesn't go back once the defect is undone, but in r²SCAN stays 0.07 eV over where it began.", "At charge −1, r²SCAN's search also reached a form that is 0.17 eV lower, but isn't counted, as it traps its charge on other atoms."], "note_on_the_runs": "A run of rough relaxations has up to four, with the time of all and the steps of the longest.", "run_times": ["rough r²SCAN relaxations of a search, in our DFT code, 45 runs (168 to 169 atoms): 65 to 2,212 s each on 4 vCPUs (AMD EPYC, Intel Xeon).", "relaxations with a learned potential, and not DFT, 2 runs (169 atoms): 6 to 8 s each on one shared H100.", "r²SCAN relaxation and single point, in our DFT code, 7 runs (168 to 169 atoms): 148 to 1,147 s each on 8 vCPUs (AMD EPYC, Intel Xeon).", "single points in HSE06, DD-PBE0, HISS, with the search for lower states, in our DFT code, 5 runs (168 to 169 atoms): 40 to 116 s each on one H100.", "HSE06 relaxation and single point, in our DFT code, 6 runs (169 atoms): 23 to 61 s each on one H100.", "r²SCAN force constants by finite differences, in our DFT code, 4 runs (168 to 169 atoms): 171 to 773 s each on 8 vCPUs (AMD EPYC, Intel Xeon).", "the molecule O₂ in each method, in our DFT code (2 atoms): 231 s on 8 vCPUs (AMD EPYC).", "HSE06 relaxation and single point, in our DFT code (168 atoms): 28 s on one H200.", "single points in r²SCAN, HSE06, DD-PBE0, HISS, with the search for lower states, in our DFT code (168 atoms): 114 s on one H200.", "single points in HSE06, with the search for lower states, in our DFT code (168 atoms): 34 s on one H200."]}